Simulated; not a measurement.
{"material": "Hf0.5Zr0.5O2 with Gd on 6.25% of the cation sites and compensating vacancies on 1.56% of the O sites, as a (001) film at +1% biaxial strain", "series": ["Hf0.5Zr0.5O2 with 2 X on cation sites and 1 anion vacancy, in a cell of 32 formula units, as a (001) film at +1% strain: the element X changes", "Hf0.5Zr0.5O2 with 2 Gd on cation sites and 1 anion vacancy, in a cell of 32 formula units, as a (001) film: the strain changes", "Fluorite oxides with 2 Gd on cation sites and 1 anion vacancy, in a cell of 32 formula units, as a (001) film at +1% strain: the host changes"], "method": "Plane-wave PAW DFT in our DFT code, with static nuclei, in a neutral periodic cell of 32 formula units, Hf15Zr15Gd2O63. Structures were searched with the learned potential PET-MAD, which also proposed the steps, and relaxed on r²SCAN+rVV10's forces at the k-point (¼, ¼, ¼). Values in r²SCAN, PBEsol and LDA are each relaxed again in that functional, on its own lattice, and HSE06's are single points on the r²SCAN+rVV10 structures. Energies, gaps and charges are taken on four k-points that include Γ, after a search for lower electronic states, which also tries spin in the main method, and in the others if the gap is narrow. A gap is between the last filled and the first empty level there, a defect's included. The smooth cutoff is centred at 570 eV, or 510 eV in HSE06. The film is a bulk cell with no surfaces, whose plane is held at this strain from the same composition's stress-free polar phase (positive is tensile). It can stretch and shear out of that plane. The polar phase's long axis is a, its polar and spacer layers alternate along b, and its polar axis is c. Space groups are those of the pure oxides. The starting state was tested for a plateau by relaxing its atoms further, towards 0.001 eV/Å, and then its cell if they moved, and any fall of over 0.5 meV per formula unit was kept. The reversed states and any minimum on a route weren't tested so. The cations are in one fixed quasi-random arrangement. The 4f shell of Gd is held in the core. Coordinations are Hoppe's effective ones, with their weighted bond lengths. The dopants' and vacancies' sites aren't searched again in the reversed state, so it can differ in energy. Uniform reversal is a climbing elastic band on which the rows of anions along c are held in step, as is the ions' net shift along a and b. The atoms are otherwise free. A barrier is its top over the starting state. That top wasn't tested for a second unstable direction, so a lower way may lie beside it. The polarisation is half the charge that a reversal moves along c, by Berry phases. Those phases, and the images' and the reversed state's energies, are at (¼, ¼, ¼). The steepest slope is the field along c at which the band's own path would run downhill throughout. Nothing is relaxed in a field, so it only estimates the intrinsic coercive field. Real films switch by nuclei and moving walls, at lower fields. The free path holds no atoms, and its barrier depends on the cell's size. It was searched with PET-MAD, on which its way between the saddles rests. The other methods have only the saddle that is highest in the main one.", "known_errors": ["The checks against measurements give mean differences, for r²SCAN+rVV10 unless another method is named. Our marks were set beforehand. A value's is in brackets, and changes between compositions or stresses have to be within 50% of their size, with 80% going the right way.", "The polarisation by the tetragonal route, against spontaneous ones inferred from Y-doped HfO2 films: 12% off on 3 values (mark 20%). This met our marks.", "That polarisation, against √3 times the remanent one of (111) HfO2 films with Ce, Y or Zr: 2.1 times as large on 5 values (mark 20%); the changes are 46% off; 2 of 2 go the right way. This missed our marks. A remanent value counts only the part of a film that is polar and switches.", "The steepest slope of a uniform reversal's energy against its polarisation, on the route where it's least, against the coercive fields along c of (111) HfO2 films with Ce, Y or Zr: 7.7 times as large on 5 values (mark 50%). This missed our marks. Films switch by nuclei and moving walls.", "Barriers have no measured values. Other dopants weren't checked, nor the effects of vacancies or strain.", "VASP's r²SCAN+rVV10 differs by 4% on 22 barriers (of 74 meV per formula unit on average).", "In undoped crystals, on 24 barriers (of 106 meV per formula unit on average), the differences from the RPA are 5% for r²SCAN+rVV10, 7% for r²SCAN, 5% for PBEsol, 9% for LDA and 12% for HSE06.", "The free path is searched twice, the second time harder, and the lower sound one is kept. ", "Our DFT code warns that the Berry phases' mesh is coarse, but 2×2×4 k-points changed 15 polarisations by 0.3% at most.", "Another quasi-random arrangement of the dopants changed 48 uniform barriers by 11% on average, and 37 meV per formula unit at most."], "doubts": ["Some of these results are doubtful; see the notes after them."], "starting_state": {"r²SCAN+rVV10": {"a_b_c_A": [5.321, 5.108, 5.064], "angles_deg": [89.7, 90.0, 90.0], "volume_per_cation_site_A3": 34.41, "by_element": {"Gd": {"coordination": 6.4, "bond_A": 2.303, "bader_charge_e": 2.2}, "Hf": {"coordination": 6.7, "bond_A": 2.138, "bader_charge_e": 2.73}, "Zr": {"coordination": 6.5, "bond_A": 2.148, "bader_charge_e": 2.69}, "O": {"coordination": 3.3, "bond_A": 2.148, "bader_charge_e": -1.36}}, "mean_anion_shifts_from_fluorite_A": {"tetragonal_along_a": 0.356, "polar_along_c": 0.265, "antipolar_along_c": 0.264}, "mean_stress_in_the_plane_GPa": 4.2}, "gap_eV": {"r²SCAN+rVV10": 3.76, "HSE06": 4.86}}, "uniform_reversal": {"by the tetragonal structure": {"motion": "The threefold oxygens go back through their fluorite sites, and the same layers end polar.", "polarisation_uC_per_cm2": {"r²SCAN+rVV10": 45.4, "r²SCAN": 43.1, "PBEsol": 46.0, "LDA": 48.5}, "steepest_slope_as_a_field_there_and_back_MV_per_cm": {"r²SCAN+rVV10": [10.5, 8.2], "PBEsol": [10.0, 8.2], "LDA": [10.2, 8.7]}, "no_field": "In r²SCAN the band takes another way, or is too irregular for one.", "r²SCAN+rVV10": {"tetragonal_minimum": "none, so the band may pass by other structures", "anions'_mean_travel_against_the_cations_A": 0.516, "effective_charge_of_an_anion_over_that_travel_e": -1.92, "images": {"charge_switched_uC_per_cm2": [0.0, 6.3, 12.9, 20.8, 32.0, 46.9, 48.8, 53.7, 60.5, 70.0, 77.8, 84.5, 90.8], "largest_force_left_eV_per_A": 0.08}}, "top": {"r²SCAN+rVV10": {"a_b_c_A": [5.321, 5.108, 5.069], "angles_deg": [91.1, 90.2, 90.0], "volume_per_cation_site_A3": 34.44, "by_element": {"Gd": {"coordination": 6.8, "bond_A": 2.306, "bader_charge_e": 2.2}, "Hf": {"coordination": 6.1, "bond_A": 2.125, "bader_charge_e": 2.73}, "Zr": {"coordination": 6.1, "bond_A": 2.141, "bader_charge_e": 2.69}, "O": {"coordination": 3.1, "bond_A": 2.14, "bader_charge_e": -1.36}}, "mean_anion_shifts_from_fluorite_A": {"tetragonal_along_a": 0.304, "polar_along_c": -0.076, "antipolar_along_c": -0.065}, "mean_stress_in_the_plane_GPa": 4.1}, "gap_eV": {"r²SCAN+rVV10": 4.05, "HSE06": 5.15}}}, "with the layers changing roles": {"motion": "The spacer layers turn polar as the polar ones turn into spacers. Halfway is the Pbcn structure, or the tetragonal one where the antipolar shift vanishes.", "HSE06_along_the_band": {"about": "The r²SCAN+rVV10 top is image 5, where the start is 0. HSE06 was run on each inner image whose r²SCAN+rVV10 energy over the start is positive and exceeds 80% of HSE06's at that top, and its highest counts as its top. Its own path wasn't relaxed."}, "polarisation_uC_per_cm2": {"r²SCAN+rVV10": 45.0, "r²SCAN": 42.4, "PBEsol": 45.4, "LDA": 48.3}, "steepest_slope_as_a_field_there_and_back_MV_per_cm": {"r²SCAN+rVV10": [14.5, 18.9], "r²SCAN": [16.6, 22.9], "PBEsol": [17.7, 23.9], "LDA": [18.2, 24.7]}, "antipolar_shift_near_halfway_A": {"r²SCAN+rVV10": 0.24, "r²SCAN": 0.25, "PBEsol": 0.24, "LDA": 0.24}, "r²SCAN+rVV10": {"note": "A structure on the way lies below both polar states, so they're only metastable against it.", "anions'_mean_travel_against_the_cations_A": 0.512, "effective_charge_of_an_anion_over_that_travel_e": -1.92, "images": {"charge_switched_uC_per_cm2": [0.0, 3.8, 8.1, 12.5, 16.9, 21.5, 26.2, 31.0, 35.7, 40.2, 43.1, 45.5, 47.3, 47.7, 48.8, 50.9, 53.7, 57.6, 61.6, 65.2, 68.9, 72.3, 75.7, 77.3, 79.0, 81.6, 84.3, 87.4, 90.0], "largest_force_left_eV_per_A": 0.08}}, "top": {"r²SCAN+rVV10": {"a_b_c_A": [5.321, 5.108, 5.114], "angles_deg": [89.7, 93.3, 90.0], "volume_per_cation_site_A3": 34.7, "by_element": {"Gd": {"coordination": 6.6, "bond_A": 2.306, "bader_charge_e": 2.2}, "Hf": {"coordination": 6.4, "bond_A": 2.12, "bader_charge_e": 2.73}, "Zr": {"coordination": 6.1, "bond_A": 2.122, "bader_charge_e": 2.69}, "O": {"coordination": 3.2, "bond_A": 2.13, "bader_charge_e": -1.36}}, "mean_anion_shifts_from_fluorite_A": {"tetragonal_along_a": 0.356, "polar_along_c": 0.141, "antipolar_along_c": 0.206}, "mean_stress_in_the_plane_GPa": 0.9}, "gap_eV": {"r²SCAN+rVV10": 3.79, "HSE06": 4.91}}}, "across the cation planes": {"motion": "The threefold oxygens go on through a plane of cations, by the Pbcm structure. That moves charge the opposite way to the other two routes.", "polarisation_uC_per_cm2": {"r²SCAN+rVV10": 67.2, "r²SCAN": 69.0, "PBEsol": 67.1, "LDA": 66.4}, "steepest_slope_as_a_field_there_and_back_MV_per_cm": {"r²SCAN+rVV10": [16.6, 15.9], "r²SCAN": [17.5, 17.0], "PBEsol": [16.8, 16.3], "LDA": [17.0, 16.3]}, "r²SCAN+rVV10": {"anions'_mean_travel_against_the_cations_A": 0.714, "effective_charge_of_an_anion_over_that_travel_e": -2.05, "images": {"charge_switched_uC_per_cm2": [0.0, 7.8, 17.9, 31.3, 48.2, 66.9, 85.5, 102.3, 116.1, 126.5, 134.3], "largest_force_left_eV_per_A": 0.08}}, "top": {"r²SCAN+rVV10": {"a_b_c_A": [5.321, 5.108, 4.935], "angles_deg": [90.6, 89.9, 90.0], "volume_per_cation_site_A3": 33.53, "by_element": {"Gd": {"coordination": 6.5, "bond_A": 2.327, "bader_charge_e": 2.2}, "Hf": {"coordination": 6.3, "bond_A": 2.127, "bader_charge_e": 2.72}, "Zr": {"coordination": 6.2, "bond_A": 2.141, "bader_charge_e": 2.67}, "O": {"coordination": 3.1, "bond_A": 2.13, "bader_charge_e": -1.35}}, "mean_anion_shifts_from_fluorite_A": {"tetragonal_along_a": 0.355, "polar_along_c": 0.606, "antipolar_along_c": 0.605}, "mean_stress_in_the_plane_GPa": 4.8}, "gap_eV": {"r²SCAN+rVV10": 3.77, "HSE06": 4.84}}}}, "easiest_uniform_route": {"r²SCAN+rVV10": "with the layers changing roles", "PBEsol": "with the layers changing roles", "LDA": "with the layers changing roles", "HSE06": "with the layers changing roles"}, "r²SCAN+rVV10_structure_at_the_top_with_the_layers_changing_roles": {"cell_A": [[10.643, 0.0, 0.0], [0.0, 10.217, 0.0], [-0.581, 0.047, 10.212]], "fractional_positions": {"Gd": "0.0049 0.0075 0.0116; 0.2387 0.5052 0.2643", "Hf": "0.0211 0.0107 0.5011; 0.9782 0.2552 0.7639; 0.0209 0.5109 0.5056; 0.9846 0.7434 0.2555; 0.2705 0.2375 0.5037; 0.2736 0.7404 0.5064; 0.5065 0.2496 0.2716; 0.4828 0.2592 0.7666; 0.5077 0.5154 0.0007; 0.5199 0.5169 0.5010; 0.4855 0.7505 0.2554; 0.7338 0.9901 0.7686; 0.7579 0.2409 0.0049; 0.7726 0.2354 0.5054; 0.7586 0.7367 0.0005", "Zr": "0.9847 0.2535 0.2640; 0.0069 0.5125 0.0027; 0.9839 0.7571 0.7627; 0.2385 0.9973 0.2685; 0.2322 0.9917 0.7599; 0.2511 0.2304 0.9904; 0.2340 0.4956 0.7633; 0.2558 0.7387 0.0028; 0.5067 0.0178 0.0094; 0.5236 0.0106 0.5058; 0.4839 0.7594 0.7683; 0.7420 0.0019 0.2569; 0.7321 0.5060 0.2564; 0.7333 0.4937 0.7613; 0.7733 0.7408 0.5018", "O": "0.1581 0.1374 0.1337; 0.1151 0.1400 0.3787; 0.1683 0.1212 0.6210; 0.1107 0.1415 0.8708; 0.0715 0.3928 0.1618; 0.1637 0.3907 0.4313; 0.0671 0.4008 0.6757; 0.1618 0.3973 0.9263; 0.1281 0.6481 0.1220; 0.1150 0.6427 0.3799; 0.1664 0.6230 0.6219; 0.1045 0.6296 0.8723; 0.0758 0.8993 0.1912; 0.1819 0.9037 0.4315; 0.0707 0.8972 0.6632; 0.1519 0.8802 0.9039; 0.4013 0.1597 0.1240; 0.3720 0.1186 0.3766; 0.4205 0.1315 0.6247; 0.3559 0.1124 0.8763; 0.4093 0.3665 0.3962; 0.3190 0.3493 0.6704; 0.4027 0.3619 0.9216; 0.3895 0.6155 0.1254; 0.3739 0.6257 0.3833; 0.4162 0.6269 0.6272; 0.3569 0.6180 0.8773; 0.3228 0.8556 0.1640; 0.4250 0.8609 0.4129; 0.3253 0.8536 0.6676; 0.4047 0.8625 0.9198; 0.6448 0.1395 0.1324; 0.6231 0.1374 0.3832; 0.6710 0.1199 0.6277; 0.6030 0.1375 0.8814; 0.5529 0.4073 0.1670; 0.6625 0.3893 0.4106; 0.5671 0.3963 0.6640; 0.6518 0.3921 0.9170; 0.6360 0.6414 0.1274; 0.6147 0.6417 0.3763; 0.6651 0.6195 0.6198; 0.6084 0.6363 0.8771; 0.5676 0.9088 0.1727; 0.6784 0.8981 0.4165; 0.5741 0.8952 0.6676; 0.6496 0.8920 0.9199; 0.8863 0.1275 0.1380; 0.8666 0.1083 0.3837; 0.9196 0.1291 0.6235; 0.8483 0.1207 0.8746; 0.8121 0.3580 0.1657; 0.9170 0.3553 0.4193; 0.8186 0.3521 0.6659; 0.9043 0.3580 0.9171; 0.8847 0.6144 0.1254; 0.8646 0.6088 0.3755; 0.9152 0.6269 0.6236; 0.8544 0.6113 0.8766; 0.8226 0.8516 0.1640; 0.9290 0.8494 0.4187; 0.8213 0.8548 0.6660; 0.8919 0.8523 0.9085"}}, "notes_on_the_results": {"doubts": ["In r²SCAN the band by the tetragonal structure settled on another way than in r²SCAN+rVV10, so its top (51.6 meV per formula unit) isn't counted as this route's barrier.", "r²SCAN+rVV10 found no saddle near the free path's top, which was only relaxed across PET-MAD's path, and wasn't relaxed in other functionals.", "The free path's top lies at 1.29 eV a cell in PET-MAD and 0.91 in r²SCAN+rVV10, where an atom has moved 0.49 Å from the path. So the search is a poor guide here, and it wasn't tested that this saddle still joins the two states."]}, "run_times": ["tighter r²SCAN+rVV10 relaxations of the phases in our DFT code, 6 runs (95 atoms): 60 to 239 s each on 8 vCPUs (AMD EPYC, Intel Xeon).", "one route's r²SCAN+rVV10 relaxations and elastic bands in our DFT code, with starts and steps from PET-MAD, 3 runs (95 atoms): 1,378 to 3,361 s each on 8 vCPUs (AMD EPYC, Intel Xeon).", "a search for paths with PET-MAD, and its r²SCAN+rVV10 saddles in our DFT code, 2 runs (95 atoms): 1,649 to 2,179 s each on 16 vCPUs (Intel Xeon).", "r²SCAN+rVV10 single points in our DFT code, with a search for lower electronic states and Bader charges (95 atoms): 2,011 s on 8 vCPUs (AMD EPYC).", "the phases, bands and saddle relaxed again in r²SCAN, in our DFT code, with steps from PET-MAD (95 atoms): 6,837 s on 8 vCPUs (Intel Xeon).", "tighter r²SCAN relaxations of the phases in our DFT code (95 atoms): 243 s on 8 vCPUs (AMD EPYC).", "r²SCAN single points in our DFT code, with a search for lower electronic states (95 atoms): 1,237 s on 8 vCPUs (Intel Xeon).", "the phases, bands and saddle relaxed again in PBEsol, in our DFT code, with steps from PET-MAD (95 atoms): 2,570 s on 8 vCPUs (AMD EPYC).", "tighter PBEsol relaxations of the phases in our DFT code (95 atoms): 246 s on 8 vCPUs (Intel Xeon).", "PBEsol single points in our DFT code, with a search for lower electronic states (95 atoms): 573 s on 8 vCPUs (Intel Xeon).", "the phases, bands and saddle relaxed again in LDA, in our DFT code, with steps from PET-MAD (95 atoms): 3,568 s on 8 vCPUs (Intel Xeon).", "tighter LDA relaxations of the phases in our DFT code (95 atoms): 311 s on 8 vCPUs (Intel Xeon).", "LDA single points in our DFT code, with a search for lower electronic states (95 atoms): 387 s on 8 vCPUs (AMD EPYC).", "HSE06 single points in our DFT code, with a search for lower electronic states (95 atoms): 2,999 s on 16 vCPUs (AMD EPYC).", "r²SCAN+rVV10 single points in our DFT code, with a search for lower electronic states and Berry phases (95 atoms): 5,430 s on 8 vCPUs (Intel Xeon).", "r²SCAN single points in our DFT code, with a search for lower electronic states and Berry phases (95 atoms): 5,266 s on 8 vCPUs (Intel Xeon).", "PBEsol single points in our DFT code, with a search for lower electronic states and Berry phases (95 atoms): 2,867 s on 8 vCPUs (Intel Xeon).", "LDA single points in our DFT code, with a search for lower electronic states and Berry phases (95 atoms): 2,562 s on 8 vCPUs (Intel Xeon).", "HSE06 single points in our DFT code, with a search for lower electronic states (95 atoms): 134 s on one H100."]}